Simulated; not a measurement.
{"formula": "Ta3Zn3C", "space_group": "Fd-3m", "property": "electric field gradients and quadrupole couplings", "method": {"name": "r²SCAN", "program": "dft", "known_error": "In our tests on 74 crystals, 83 quadrupole couplings of various elements lay typically 10% from the measured ones, and within 25% four times in five, though small ones can be far off."}, "notes": ["The gradients are for atoms at rest. Vzz is the tensor's principal value of largest size. A coupling is the size of eQVzz/h, for the isotope's tabulated quadrupole moment Q (Stone, IAEA, INDC(NDS)-0833, 2021). A site's number counts its element's sites in the structure's order.", "Spin–orbit coupling is left out, which can move the gradients at and beside Ta. In our tests it moved some heavy elements' by next to nothing, and Bi's in Bi₂Se₃ by over half."], "caution": "Some of these results are doubtful; see the notes after them.", "values": {"sites": {"Ta": {"Vzz_1e21_V_per_m2": -36.9, "asymmetry": 0.07, "isotope": "181Ta", "quadrupole_coupling_size_MHz": 2831, "highest_NQR_line_MHz": 606}, "Zn1": {"Vzz_1e21_V_per_m2": 0.39, "asymmetry": 0.0, "Vzz_axis": "along ⟨111⟩", "isotope": "67Zn", "quadrupole_coupling_size_MHz": 1.16, "highest_NQR_line_MHz": 0.347}, "Zn2": {"Vzz_1e21_V_per_m2": -0.91, "asymmetry": 0.0, "Vzz_axis": "along ⟨111⟩", "isotope": "67Zn", "quadrupole_coupling_size_MHz": 2.67, "highest_NQR_line_MHz": 0.801}, "C": {"Vzz_1e21_V_per_m2": -0.23, "asymmetry": 0.0}}}, "structure": {"origin_choice": 2, "cell": {"a": 11.661}, "sites": [["Ta", "48f", 0.4446, 0.125, 0.125], ["Zn", "16c", 0, 0, 0], ["Zn", "32e", 0.2069, 0.2069, 0.2069], ["C", "16d", 0.5, 0.5, 0.5]], "relaxed_in": "r²SCAN", "starting_structure": "a calculated one from the Alexandria database"}, "ground_state": {"method": "r²SCAN", "program": "dft", "energy_above_hull_meV_per_atom": 0, "magnetic_order": "none"}, "notes_on_the_results": {"notes": ["At Zn1, a coarser mesh of k-points changes the gradient by 12%.", "At Ta and C, a coarser mesh of k-points may change the gradient by up to a quarter, or by 0.04 × 10²¹ V/m² where it is small."]}, "run_times": {"this_property": ["r²SCAN single point with electric field gradients (28 atoms, 7×7×7 k-mesh): 13 s on 16 vCPUs (AMD EPYC).", "r²SCAN single point with electric field gradients (28 atoms, 5×5×5 k-mesh): 24 s on 4 vCPUs (Intel Xeon).", "Together these used 5.1 vCPU-minutes."]}}